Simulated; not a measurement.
{"formula": "Y3TaO7", "space_group": "C222_1", "property": "vacancy", "of": {"defect": "Y vacancy", "site": ["Y", "8c", 0.2328, 0.2675, 0.2579], "charge": 0}, "method": {"name": "r²SCAN supercell, relaxed in a fixed cell", "program": "dft", "known_error": "In 25 pure metals the vacancy's energy was 0.3 eV from the measured one on average and up to 1.1 eV off, and five vacancies other than O's in compounds with a gap were 0.2 to 1.1 eV too low; no alloy or metallic compound was checked, and of magnetic compounds only two oxides, whose O vacancies were 0.3 and 0.9 eV too high."}, "notes": ["Those differ slightly, which adds to the error of any difference between the runs, and can by itself fail a check.", "It is in a supercell of 88 atoms that repeats every 10.6 Å.", "In the compound the chemical potential of Y is at most its element's, and wherever it is lower, the vacancy costs less by as much.", "Only the neutral defect was calculated, though in a crystal with a gap a charged one may cost less.", "An element's sites are numbered in the order in which the structure lists them.", "The values leave out spin–orbit coupling.", "The remaining notes are on the crystal's structure and ground state.", "In a wide-gap oxide of Ti, V, Nb, Ta, Mo or W, the gap in r²SCAN is typically 0 to 15% below the measured edge of absorption, by our tests."], "caution": "Some of these results are doubtful; see the notes after them.", "values": {"formation_energy_with_its_atom_put_in_its_element_eV": 12.57, "the_same_with_no_atom_moved_eV": 15.83, "element_as": "hcp Y (space group P6_3/mmc, ferromagnetic in r²SCAN, unlike the real metal; the moments lower that metal by about 40 meV per Y atom)", "change_of_net_moment_muB": 1.0}, "structure": {"cell": {"a": 7.505, "b": 10.491, "c": 7.432}, "sites": [["Y", "4a", -0.0324, 0, 0], ["Y", "8c", 0.2328, 0.2675, 0.2579], ["Ta", "4a", 0.4982, 0, 0], ["O", "4b", 0, 0.1396, 0.25], ["O", "4b", 0, 0.433, 0.25], ["O", "4b", 0, 0.8712, 0.25], ["O", "8c", 0.1804, 0.3717, 0.5425], ["O", "8c", 0.2046, 0.3772, 0.9755]], "relaxed_in": "r²SCAN", "starting_structure": "a measured one from the Crystallography Open Database"}, "ground_state": {"method": "r²SCAN", "program": "dft", "energy_above_hull_meV_per_atom": 0, "magnetic_order": "none"}, "notes_on_the_results": {"notes": ["Of the sites that DFT relaxed, the cheapest is Y2.", "Relaxing moves the nearest atoms: 7 O by between 0.42 Å inwards and 0.47 Å outwards. That counts only the distance from the site, and the whole move is up to 1.49 Å. The distances that shorten by 0.4 Å or more, to under 3.6 Å, are 1 O–Y from 2.98 to 2.38 Å, 2 O–Y from 2.98 to 2.51 Å, 1 Ta–Y from 3.98 to 3.54 Å, 1 O–O from 2.78 to 1.32 Å, 1 O–Y from 4.38 to 3.20 Å, 1 O–Y from 3.95 to 3.33 Å and 7 more, which may include new bonds.", "The crystal's gap in r²SCAN is 4.09 eV, and the vacancy leaves 1.0 electrons in it, about 0.5 eV above the valence band, and 1.0 empty states in it, about 1.5 eV above the valence band. Further filled levels lie up to about 0.1 eV above the valence band.", "Many real oxides, nitrides and halides trap a hole on one or two anions beside a cation's vacancy, and a functional without exact exchange tends to spread it. So such a vacancy's empty levels may lie much deeper in the gap, and nothing here shows that it is a shallow acceptor.", "One Y lies 7.4 Å away, about as far as the supercell reaches, yet its bond to one O, which is 5.5 Å from the defect, goes from 2.40 to 2.29 Å. So the distortion may be that of the defect and its copies together, and a lone one's may differ. A learned potential (PET-OMat) gave DFT its first guesses. It also pushed the atoms around this vacancy to look for other minima, and the lowest that it reached in that way led DFT to a higher form. Eight further starting structures for DFT had a new bond between two of the vacancy's anions. One of those gave the lowest form. Also relaxed: Y2 from a pushed guess, 0.33 eV higher (its largest move is O's 1.62 Å and its shortest new contact is O–O at 1.32 Å); Y1 from a pushed guess, 0.82 eV higher (its largest move is O's 1.25 Å and its shortest new contact is O–O at 1.34 Å); Y1 from a starting structure with bonded anions, 0.96 eV higher (its largest move is O's 1.57 Å and its shortest new contact is O–O at 1.34 Å); Y2 from a starting structure with bonded anions, 1.19 eV higher; Y2 from its first guess, 1.44 eV higher; Y1 from its first guess, 1.58 eV higher; Y2 from a starting structure with bonded anions, 1.88 eV higher; Y1 from a starting structure with bonded anions, 2.23 eV higher; Y1 from a starting structure with bonded anions, 2.35 eV higher; Y2 from a starting structure with bonded anions, 2.50 eV higher."]}, "run_times": {"this_property": ["The learned potential PET-OMat, relaxations of a supercell with a vacancy (87 atoms, 2 defect positions): 1.7 min on 16 vCPUs (Intel Xeon).", "r²SCAN relaxation in a fixed cell, 29 runs (9 k-points): from 51 s (87 atoms, 5 steps) to 5.8 min (87 atoms, spin-polarised, 19 steps) on 16 vCPUs, summing to 72 min.", "r²SCAN single point, 29 runs (87 atoms, spin-polarised): from 47 s (9 k-points) to 2.0 min (16 k-points) on 16 vCPUs, summing to 37 min.", "r²SCAN single point, 2 runs (22 atoms): 16 s (36 k-points) and 24 s (64 k-points) on 4 vCPUs (AMD EPYC).", "r²SCAN single point, 2 runs (87 atoms, 9 k-points, spin-polarised): 2.8 to 3.1 min each on 16 vCPUs (AMD EPYC).", "Together these used 31 vCPU-hours.", "Its runs, timed or not, include those on the perfect crystal, but not any shared ones behind its element's energy."]}}